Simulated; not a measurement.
{"formula": "C10H13CuN3O6", "space_group": "P-1", "property": "relaxed structure and formation energy", "method": {"name": "r²SCAN+rVV10", "program": "dft", "known_error": "On molecular and organic crystals with hydrogen in our tests, none with a Hubbard U, it put 14 formation energies 0.1 eV per atom below their measured enthalpies, and made volumes 5% too small, on average. Its competing phases and elements may have used any of our builds. Put on one zero, their energies agreed within 0.13 meV per atom in nine of ten, but about one magnetic run in fifty ended in another state."}, "notes": ["The hull is built from a list of measured and predicted phases of these elements, in the same method. Most of those were relaxed by a learned potential and then loosely by DFT, which in a few left the potential's cell as it was.", "In our tests the cohesive energies of 22 transition metals missed by 0.4 eV per atom on average, and a compound carries its elements' errors in proportion.", "The formation energy leaves out zero-point energy, which matters with so much hydrogen, and in our tests those of compounds rich in N–H bonds lay 0.06 to 0.19 eV per atom below their measured enthalpies.", "The cohesive energy is relative to free atoms, and not to free molecules.", "An organic compound can lie far above the hull and still keep, since its bonds change only over high barriers.", "The groups are judged by their atoms' distances, and leave out bonds to metals.", "A label such as N1 counts that element's sites, in the structure's order.", "The formation energy is relative to N₂ molecules, H₂ molecules, fcc Cu, graphite and O₂ molecules.", "Our list of phases has no other structure of this formula, so none was compared.", "r²SCAN binds monovalent Cu in oxides too weakly against divalent Cu and the metal, by about 0.1 eV for each Cu atom in our test against measurement. So it makes Cu₂O unstable against CuO and Cu, though the real one is stable.", "Without a U, the gap in r²SCAN+rVV10 of a compound with moments on an open d shell can be several times too narrow.", "r²SCAN+rVV10 can choose the wrong magnetic order, or give one to a crystal that really has none."], "caution": "Some of these results are doubtful; see the notes after them.", "structure": {"cell": {"a": 5.461, "b": 6.534, "c": 17.027, "alpha": 91.86, "beta": 95.13, "gamma": 106.22}, "sites": [["N", "2i", 0.1253, 0.305, 0.0524], ["N", "2i", 0.1304, 0.7723, 0.6046], ["N", "2i", 0.3841, 0.9463, 0.2124], ["H", "2i", 0.0276, 0.4598, 0.6416], ["H", "2i", 0.0345, 0.8773, 0.5844], ["H", "2i", 0.0941, 0.8366, 0.2838], ["H", "2i", 0.2352, 0.33, 0.8266], ["H", "2i", 0.2363, 0.4588, 0.4014], ["H", "2i", 0.1878, 0.7528, 0.4834], ["H", "2i", 0.249, 0.5444, 0.5389], ["H", "2i", 0.293, 0.3791, 0.1569], ["H", "2i", 0.3707, 0.3705, 0.9648], ["H", "2i", 0.3392, 0.8809, 0.0145], ["H", "2i", 0.3555, 0.2479, 0.6041], ["H", "2i", 0.3504, 0.9561, 0.8679], ["H", "2i", 0.4634, 0.3661, 0.6881], ["Cu", "2i", 0.3759, 0.9227, 0.6959], ["C", "2i", 0.0247, 0.7677, 0.0843], ["C", "2i", 0.041, 0.2497, 0.8383], ["C", "2i", 0.0552, 0.4059, 0.3637], ["C", "2i", 0.0974, 0.3399, 0.2811], ["C", "2i", 0.1421, 0.8414, 0.2235], ["C", "2i", 0.1754, 0.3097, 0.9801], ["C", "2i", 0.2665, 0.7155, 0.5406], ["C", "2i", 0.2802, 0.8684, 0.0736], ["C", "2i", 0.4491, 0.1679, 0.4465], ["C", "2i", 0.4523, 0.9572, 0.1381], ["O", "2i", 0.0867, 0.8002, 0.7575], ["O", "2i", 0.3034, 0.4298, 0.2542], ["O", "2i", 0.3121, 0.1818, 0.5002], ["O", "2i", 0.3451, 0.3798, 0.1025], ["O", "2i", 0.3241, 0.2509, 0.6598], ["O", "2i", 0.362, 0.0664, 0.3801]], "relaxed_in": "r²SCAN+rVV10", "before_relaxation": {"source": "a measured one from the Crystallography Open Database", "space_group": "P-1", "cell": {"a": 5.52, "b": 6.715, "c": 17.21, "alpha": 93.41, "beta": 93.95, "gamma": 106.52}, "sites": [["N", "2i", 0.1134, 0.2984, 0.0487], ["N", "2i", 0.1348, 0.7773, 0.604], ["N", "2i", 0.3826, 0.9436, 0.2142], ["H", "2i", 0.027, 0.485, 0.6426], ["H", "2i", 0.062, 0.863, 0.5895], ["H", "2i", 0.106, 0.825, 0.2746], ["H", "2i", 0.188, 0.326, 0.824], ["H", "2i", 0.201, 0.449, 0.398], ["H", "2i", 0.204, 0.749, 0.4909], ["H", "2i", 0.253, 0.57, 0.538], ["H", "2i", 0.267, 0.358, 0.1405], ["H", "2i", 0.331, 0.374, 0.9651], ["H", "2i", 0.332, 0.892, 0.025], ["H", "2i", 0.347, 0.261, 0.6154], ["H", "2i", 0.393, 0.973, 0.8613], ["H", "2i", 0.439, 0.353, 0.6834], ["Cu", "2i", 0.3775, 0.9276, 0.6945], ["C", "2i", 0.0321, 0.7681, 0.0868], ["C", "2i", 0.0364, 0.2541, 0.8369], ["C", "2i", 0.0505, 0.3975, 0.3644], ["C", "2i", 0.0914, 0.3311, 0.2816], ["C", "2i", 0.1439, 0.8364, 0.2244], ["C", "2i", 0.1658, 0.3162, 0.978], ["C", "2i", 0.2717, 0.7199, 0.5398], ["C", "2i", 0.2806, 0.8746, 0.0763], ["C", "2i", 0.4451, 0.1686, 0.4473], ["C", "2i", 0.4484, 0.9604, 0.1403], ["O", "2i", 0.091, 0.8095, 0.7562], ["O", "2i", 0.2937, 0.4213, 0.2545], ["O", "2i", 0.3103, 0.1845, 0.5007], ["O", "2i", 0.3312, 0.3857, 0.0994], ["O", "2i", 0.3355, 0.2481, 0.662], ["O", "2i", 0.3612, 0.068, 0.3807]]}}, "values": {"formation_energy_eV_per_atom": -0.396, "energy_above_hull_meV_per_atom": 239, "cohesive_energy_eV_per_atom": 4.73, "band_gap_eV": 1.85, "gap_is_direct": false, "least_direct_gap_eV": 1.89, "density_g_per_cm3": 1.92, "volume_Å3_per_atom": 8.79, "magnetic_order": "antiferromagnetic", "kind_of_order_is_decided_in_this_method": false, "net_moment_μB_per_formula_unit": 0.0, "covalent_groups_of_non_metals_per_formula_unit": {"C6H6N2O": 1, "C4H5NO4": 1, "H2O": 1}, "dimensions_of_bonding": 0, "is_polar": false, "nearest_neighbours_Å": {"H–O": 0.98, "N–H": 1.02, "H–C": 1.08, "C–O": 1.25, "N–C": 1.28, "C–C": 1.38, "N–Cu": 1.95}, "neighbours": {"N1": "1 C at 1.28 Å and 1 O at 1.37 Å (C–N–O 111°)", "N2": "1 H at 1.02 Å, 2 C at 1.47 Å (C–N–C 116°) and 1 Cu at 1.99 Å", "N3": "2 C at 1.34 and 1.35 Å (119° apart) and 1 Cu at 1.95 Å", "H1, H3, H4, H5, H6, H7, H9, H10 and H12": "1 C at 1.08 to 1.10 Å", "H2": "1 N at 1.02 Å, facing 1 O at 2.21 Å (N–H···O 129°)", "H8": "1 O at 0.99 Å, facing 1 O at 1.67 Å (O–H···O 161°)", "H11 and H13": "1 O at 0.98 Å, facing 1 O at 1.76 to 1.79 Å (O–H···O 161 to 175°)", "Cu": "2 N at 1.95 and 1.99 Å and 3 O (1 at 1.97, 1 at 2.00 and 1 at 2.33 Å) [CuN₂O₃ square pyramid]", "C1": "3 C (2 at 1.40 and 1 at 1.45 Å)", "C2 and C8": "1 H at 1.08 Å and 2 C at 1.38 to 1.40 Å (C–C–C 119 to 120°)", "C3 and C7": "2 H at 1.09 to 1.10 Å (108 to 109° apart), 1 N at 1.47 Å and 1 C at 1.51 to 1.52 Å (N–C–C 109 to 111°)", "C4 and C9": "2 O at 1.25 to 1.27 Å (124° apart) and 1 C at 1.51 to 1.52 Å", "C5, C6 and C10": "1 H at 1.08 to 1.09 Å, 1 N at 1.28 to 1.35 Å and 1 C at 1.38 to 1.45 Å (N–C–C 122°)", "O1 and O6": "1 C at 1.27 Å and 1 Cu at 1.97 to 2.00 Å (C–O–Cu 114 to 115°)", "O2 and O3": "1 C at 1.25 Å", "O4": "1 H at 0.99 Å and 1 N at 1.37 Å", "O5": "2 H at 0.98 Å (108° apart) and 1 Cu at 2.33 Å"}, "lowest_mixture_of_other_formulas": [{"formula": "(NH4)4(CO3)(HCO3)2·H2O", "space_group": "Fmm2", "share_of_atoms": 0.561, "formation_energy_eV_per_atom": -0.915, "structure_is_from": "the Materials Project"}, {"formula": "C", "share_of_atoms": 0.242}, {"formula": "NH4CH2O2N", "space_group": "Ibam", "share_of_atoms": 0.167, "formation_energy_eV_per_atom": -0.731, "structure_is_from": "the Materials Project"}, {"formula": "Cu", "share_of_atoms": 0.03}], "energy_above_that_mixture_meV_per_atom": 239}, "measured": ["Measured at an unlisted temperature: a = 5.520 Å, b = 6.715 Å, c = 17.210 Å, α = 93.41°, β = 93.95° and γ = 106.52° (Yang et al., Acta Crystallographica E, 2011; COD 2231771). The relaxed volume is 4.6% smaller. In the measured cell, the relaxed fractional coordinates put every atom but H within 0.11 Å of its measured place, and every H within 0.32 Å. A measured place of H is often rough, above all where it was found with X-rays, which hardly see H and put it too near the atom that it is bonded to."], "notes_on_the_results": {"notes": ["DFT reaches this structure both by itself and after a learned potential has taken the relaxation's first steps. No distortion of lower symmetry was looked for, except any that an order of spins or orbitals brings, so the crystal may be unstable against one.", "The lowest orders that were compared lie within 1 meV per magnetic atom of each other, so in this method the crystal would order only below about 10 K, if at all, unless other pairs of spins couple more strongly.", "The strongest bonds, judged by their lengths, form separate CuC₁₀O₆N₃H₁₃ groups, and the shortest contact between those is H–O at 1.67 Å. Between atoms other than H it is O–O at 2.63 Å.", "The magnetic order is undecided, since the lowest states are too close to rank with confidence.", "The band gap is indirect, from the zone-boundary point k = (0.5, 0, 0) to the zone-boundary point k = (0, 0, 0.5). The least direct gap lies at the zone-boundary point k = (0.5, 0, 0). Here k is in the reciprocal axes of the conventional cell."]}, "run_times": {"relaxation_and_ground_state": ["The learned potential PET-MAD, first guess at the structure, which DFT may not use (66 atoms): 42 s on 4 vCPUs (Intel Xeon).", "r²SCAN+rVV10 single point, 25 runs: from 7 s (66 atoms, 12 k-points, light settings) to 47 s (132 atoms, 12 k-points, spin-polarised, light settings) on 16 vCPUs, summing to 8.2 min.", "r²SCAN+rVV10 relaxation, 5 runs (66 atoms, spin-polarised): from 44 s (70 k-points, 2 steps) to 2.0 min (16 k-points, 12 steps) on 16 vCPUs, summing to 6.8 min.", "r²SCAN+rVV10 single point with band energies, 2 runs (66 atoms, 70 k-points, spin-polarised): 2.2 min (bands at 67 k-points) and 2.6 min (bands at 30 k-points) on 16 vCPUs.", "Together these used 5.3 vCPU-hours."]}}